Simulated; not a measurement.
{"formula": "C4H2Ag2O4", "space_group": "P2_1/c", "property": "refractive index and optical absorption", "method": {"name": "r²SCAN+rVV10 by independent particles, moved to HSE06's gap, without excitons, local fields, phonons or spin–orbit coupling", "program": "dft", "known_error": "In our tests on 54 crystals with direct gaps over 1.2 eV, it missed the refractive index measured below the gap by 3% on average, while Abbe numbers were about a quarter too high, and absorption near the edge was often only half the measured."}, "notes": ["Local fields, which are strong in a molecule or a molecular ion, would lower the index most along its bonds, and can halve the birefringence, though they hardly changed a carbonate's.", "The onsets share the error of HSE06's gap. In our tests on 80 compounds of Cu or Ag, HSE06 missed the measured gap by 0.35 eV on average, and was usually too narrow.", "Coordinates of k are in the reciprocal axes of the conventional cell.", "The remaining notes are on the crystal's structure and ground state.", "r²SCAN+rVV10 puts Cu's and Ag's filled d levels too high, so such a compound's gap is typically 0.8 to 1.5 eV too narrow, and can close."], "structure": {"cell": {"a": 5.207, "b": 9.065, "c": 11.188, "beta": 103.1}, "sites": [["Ag", "4e", 0.015, 0.1718, 0.4932], ["Ag", "4e", 0.426, 0.1316, 0.1096], ["H", "4e", 0.0238, 0.6864, 0.3004], ["H", "4e", 0.3888, 0.1973, 0.3496], ["C", "4e", 0.0121, 0.0455, 0.8561], ["C", "4e", 0.0988, 0.0881, 0.2155], ["C", "4e", 0.326, 0.0924, 0.3047], ["C", "4e", 0.4863, 0.5375, 0.8605], ["O", "4e", 0.1386, 0.6528, 0.6386], ["O", "4e", 0.2518, 0.0379, 0.9129], ["O", "4e", 0.2682, 0.0302, 0.6337], ["O", "4e", 0.3732, 0.6403, 0.904]], "relaxed_in": "r²SCAN+rVV10", "starting_structure": "a measured one from the Crystallography Open Database"}, "values": {"refractive_index_at_long_wavelengths": 1.97, "electronic_permittivity": 3.87, "refractive_index_at_589_nm": 2.04, "refractive_index_at_589_nm_by_polarisation": {"at 30° from c": 1.95, "along b": 1.96, "at 43° from a": 2.21}, "birefringence_at_long_wavelengths": 0.201, "birefringence_at_589_nm": 0.257, "abbe_number": 14, "onset_of_direct_absorption_at_1_per_μm_eV": 3.28, "onset_above_band_gap_eV": 0.23, "onset_of_direct_absorption_at_10_per_μm_eV": 3.38, "direct_absorption_at_589_nm_per_μm": 0, "efficiency_of_an_ideal_solar_cell_0.5_μm_thick_by_direct_absorption_percent": 2.3}, "ground_state": {"method": "r²SCAN+rVV10", "program": "dft", "energy_above_hull_meV_per_atom": 265, "magnetic_order": "none"}, "notes_on_the_results": {"notes": ["Every transition is moved up by 1.10 eV, which makes the least direct gap 3.12 eV, as in HSE06. The band gap in HSE06 is 3.05 eV, and without phonons nothing is absorbed between the two.", "The transition across r²SCAN+rVV10's least direct gap, at a point near k = (0.3, 0, −0.2), is weak: its Kane energy 2|p|²/m is 0.01 eV, as a mean over polarisations. No transition at that point up to 3.0 eV higher has a mean Kane energy of 1 eV.", "Some polarisation reaches 1 per μm at 3.27 eV, and at 3.43 eV all of them do, a spread of 0.15 eV. The first polarisation lies at 36° from c and the last at 23° from a, 90° apart.", "Up to 10 eV, the mean ε₂, smoothed by 0.1 eV, has peaks of 2.1 at 3.7 eV, 2.2 at 4.5 eV, 3.7 at 7.7 eV and 2.9 at 9.2 eV.", "Sunlight (AM1.5G) offers 1.6 mA/cm² above the band gap of 3.05 eV, of which a film 500 nm thick on a mirror, with no reflection at its front, absorbs 0.9 by direct transitions. With only the radiative loss of a perfect absorber with that gap, a film's efficiency would be 2.3%."]}, "run_times": {"this_property": ["HSE06 single point with band energies (48 atoms, 20 k-points, bands at 9 k-points): 1.8 min on 16 vCPUs (AMD EPYC).", "r²SCAN+rVV10 single point with independent-particle optics (48 atoms, 45 k-points, 281 bands, k·p interpolation between the k-points): 45 s on 16 vCPUs (AMD EPYC).", "r²SCAN+rVV10 single point with independent-particle optics (48 atoms, 45 k-points, 1 k-point for the optics, 64 empty bands): 31 s on 16 vCPUs (AMD EPYC).", "Together these used 48 vCPU-minutes."]}}